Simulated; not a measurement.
{"formula": "NaAuNpTe3", "space_group": "Cmcm", "property": "altermagnetism and spin splitting", "method": {"name": "r²SCAN+rVV10", "program": "dft", "known_error": "Its classing of a given order agreed with a second analysis for all 137 antiferromagnets in our tests, so it is as sure as the calculated order and structure."}, "notes": ["The values leave out spin–orbit coupling.", "The remaining notes are on the crystal's structure and ground state.", "A partly filled 5f shell has several states in r²SCAN, and a calculation can end in one that is up to 0.1 eV per atom above the lowest, with another gap and another ranking of the magnetic orders.", "The moments on neptunium are the spins alone, without the orbital moment, which opposes the spin and is usually as large or larger. The real moments on neptunium, and their order, may be quite different, or they may vanish.", "Without spin–orbit coupling, a narrow gap in r²SCAN+rVV10 of a compound of Sb, Te, Hg or Tl can be too wide as well as too narrow.", "r²SCAN+rVV10 can choose the wrong magnetic order, or give one to a crystal that really has none."], "caution": "The crystal's structure or ground state is in some doubt; see the notes after the results.", "structure": {"cell": {"a": 4.292, "b": 14.727, "c": 11.233}, "sites": [["Na", "4c", 0, 0.2276, 0.25], ["Au", "4c", 0, 0.5295, 0.25], ["Np", "4a", 0, 0, 0], ["Te", "4c", 0, 0.91, 0.25], ["Te", "8f", 0, 0.3571, 0.5575]], "relaxed_in": "r²SCAN+rVV10", "starting_structure": "a calculated one from the Open Quantum Materials Database"}, "values": {"is_altermagnet": false, "largest_spin_moment_within_a_sphere_μB": 3.39, "best_other_order_less_best_altermagnet_meV_per_magnetic_atom": -11}, "ground_state": {"method": "r²SCAN+rVV10", "program": "dft", "energy_above_hull_meV_per_atom": 41, "magnetic_order": "antiferromagnetic"}, "notes_on_the_results": {"notes": ["In the calculated order, spins are opposed in all of the Np–Np pairs at 4.29 Å and in all at 5.62 Å. The real crystal's pattern can be another.", "It isn't an altermagnet, since a translation takes one spin's atoms to the other's, which makes the two spins' bands the same at every k-point. Of the orders that were searched, the best altermagnet lies 11 meV per Np higher. That compares the best order of each sort on the structure and k-points of the search's rougher runs, and so leaves out what each gains by relaxing.", "The remaining notes are on the crystal's structure and ground state.", "The ground state's band edges weren't searched for again with spin–orbit coupling, so its gap with that may be too wide."]}}